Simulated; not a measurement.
{"series": "Capture at the levels of Hf_Al–Li_Al in wurtzite AlN", "what_changes": "the charge", "about": "These values are gathered from the members' own records, and the series may have further members that aren't given here. A pair of members is compared in the methods that have both. The methods disagree on it if two put it in opposite orders, each by more than any stated margin, and it's otherwise too close to tell if one is within that margin. Signs are counted likewise. A percentage is null where the mean size is within the margin. Agreement between methods doesn't show that they're right.", "quantities": [{"quantity": "the level above the valence band, in eV", "methods_and_checks": ["DFT, in supercells of 120 to 224 sites, with the screened hybrid HSE06, r²SCAN with 1/ε∞ of exact exchange (DD-r²SCAN), the middle-range hybrid HISS and plain r²SCAN. Each has its own band edges and its own curves, along the line between the two charges' minima. A small v is a vacancy. HSE06's levels passed their lab check, missing 55 measured ones, mostly in Si, Ge and GaN, by 0.13 eV on average (10% of the gap), while HISS's and r²SCAN's failed it. HSE06's differences within a host missed by 0.14 eV, nearly their own mean size, its only three in oxides were about 0.4 eV too shallow, and no gate oxide or silicon nitride was checked."], "members": [{"member": "(+1/0)", "note": "Its own record has further notes.", "HSE06": 0.7, "DD-r²SCAN": 1.25, "HISS": 1.17, "r²SCAN": 0.25}, {"member": "(0/-1)", "note": "Its own record has further notes.", "HSE06": 1.27, "DD-r²SCAN": 1.83, "HISS": 1.77, "r²SCAN": 0.79}], "agreement": {"margin": 0.03, "all methods": {"on_each_member's_sign": {"agree": 2, "disagree": 0}, "on_each_pair's_order": {"disagree": 0}}, "DD-r²SCAN against HSE06": {"on_each_member's_sign": {"agree": 2, "disagree": 0}, "on_each_pair's_order": {"disagree": 0}, "mean_difference": 0.555, "mean_absolute_difference_as_percent_of_the_mean_size": 56.3, "mean_absolute_difference_in_changes_between_members_as_percent_of_their_mean_size": 1.8}, "HISS against HSE06": {"on_each_member's_sign": {"agree": 2, "disagree": 0}, "on_each_pair's_order": {"disagree": 0}, "mean_difference": 0.485, "mean_absolute_difference_as_percent_of_the_mean_size": 49.2, "mean_absolute_difference_in_changes_between_members_as_percent_of_their_mean_size": 5.3}, "r²SCAN against HSE06": {"on_each_member's_sign": {"agree": 2, "disagree": 0}, "on_each_pair's_order": {"disagree": 0}, "mean_difference": -0.465, "mean_absolute_difference_as_percent_of_the_mean_size": 47.2, "mean_absolute_difference_in_changes_between_members_as_percent_of_their_mean_size": 5.3}}}, {"quantity": "the mean of the two charges' relaxation energies, in eV", "methods_and_checks": ["DFT, in supercells of 120 to 224 sites, with the screened hybrid HSE06, r²SCAN with 1/ε∞ of exact exchange (DD-r²SCAN), the middle-range hybrid HISS and plain r²SCAN. Each has its own band edges and its own curves, along the line between the two charges' minima. A small v is a vacancy. These missed their lab check: 20 in HSE06, mostly in GaN, were too large by 0.17 eV on average (53% of their mean), as an offset and not a factor, though changes within a host were good to 28%."], "members": [{"member": "(+1/0)", "note": "Its own record has further notes. r²SCAN's rests on an extended curve.", "HSE06": 0.78, "DD-r²SCAN": 0.92, "HISS": 0.99, "r²SCAN": 0.56}, {"member": "(0/-1)", "note": "Its own record has further notes.", "HSE06": 0.86, "DD-r²SCAN": 0.96, "HISS": 1.02, "r²SCAN": 0.67}], "agreement": {"margin": 0.03, "all methods": {"on_each_member's_sign": {"agree": 2, "disagree": 0}, "on_each_pair's_order": {"agree": 0, "disagree": 0}}, "DD-r²SCAN against HSE06": {"on_each_member's_sign": {"agree": 2, "disagree": 0}, "on_each_pair's_order": {"disagree": 0}, "mean_difference": 0.12, "mean_absolute_difference_as_percent_of_the_mean_size": 14.6, "mean_absolute_difference_in_changes_between_members_as_percent_of_their_mean_size": 50.0}, "HISS against HSE06": {"on_each_member's_sign": {"agree": 2, "disagree": 0}, "on_each_pair's_order": {"agree": 0, "disagree": 0}, "mean_difference": 0.185, "mean_absolute_difference_as_percent_of_the_mean_size": 22.6, "mean_absolute_difference_in_changes_between_members_as_percent_of_their_mean_size": 62.5}, "r²SCAN against HSE06": {"on_each_member's_sign": {"agree": 2, "disagree": 0}, "on_each_pair's_order": {"disagree": 0}, "mean_difference": -0.205, "mean_absolute_difference_as_percent_of_the_mean_size": 25.0, "mean_absolute_difference_in_changes_between_members_as_percent_of_their_mean_size": 37.5}}}, {"quantity": "the classical barrier to capturing a hole, in eV, where the level is in the gap and the curves give one under 2.5", "methods_and_checks": ["DFT, in supercells of 120 to 224 sites, with the screened hybrid HSE06, r²SCAN with 1/ε∞ of exact exchange (DD-r²SCAN), the middle-range hybrid HISS and plain r²SCAN. Each has its own band edges and its own curves, along the line between the two charges' minima. A small v is a vacancy. These missed their lab check: half of 16 in HSE06 were 0.12 to 2.3 eV where the measured activation energy is under 0.09, so a high one doesn't show that the real capture is slow."], "members": [{"member": "(+1/0)", "note": "Its own record has further notes. DD-r²SCAN's and HISS's rest on an extended curve.", "HSE06": 0.0, "DD-r²SCAN": 0.04, "HISS": 0.01, "r²SCAN": 0.06}, {"member": "(0/-1)", "note": "Its own record has further notes. HSE06's, DD-r²SCAN's, HISS's and r²SCAN's rest on an extended curve.", "HSE06": 0.07, "r²SCAN": 0.02}]}]}